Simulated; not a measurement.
{"formula": "Zr2MnPd9", "space_group": "P4/mmm", "property": "orbital make-up of the electronic states", "method": {"name": "r²SCAN, with Löwdin's projections of the states", "program": "our DFT code", "known_error": "In our tests on 61 crystals, our DFT code and VASP agreed within 0.05 eV on a centre and 1 point on a share nine times in ten, but another choice of orbitals often changes a share by 10 to 60% of itself, and typically moves a centre by 0.1 eV, or by 0.3 for an early metal's d and 0.7 for a metal's p."}, "notes": ["Our DFT code projects the states on free atoms' orbitals, made orthogonal by Löwdin's method, and our own script averages over energy, so counts and shares are approximate.", "A shell's centre is the mean energy of the middle 80% of its filled states, over all its element's atoms, and its marks are the means around their 10% and 90% points. Its count includes its share of the bonds, so a formally empty shell has one too.", "Energies are from the Fermi level, and states are counted down to −12 eV, or −17 for Zr 4d. A shell may have gaps between its marks, so its centre is a mean and needn't be a level. Weight in a distant band can pull a mark far out, and the centre too.", "Densities of states are of both spins, and are converged to about 5%, except beside narrow peaks and in dips. Those at the Fermi level are averaged over about 0.1 eV, so beside a steep edge they take in its tail.", "The rest of the states lies in shells that aren't named, such as most elements' outer s, or in no orbital, as between the atoms. Most metals' empty p shells aren't projected on, so their neighbours' counts and shares take in part of that weight.", "The remaining notes are on the crystal's structure and ground state.", "r²SCAN can give a metal moments that are too large, or that the real one lacks, and can choose the wrong order."], "structure": {"cell": {"a": 3.976, "c": 11.883}, "sites": [["Zr", "2g", 0, 0, 0.3268], ["Mn", "1a", 0, 0, 0], ["Pd", "1c", 0.5, 0.5, 0], ["Pd", "2e", 0, 0.5, 0.5], ["Pd", "2h", 0.5, 0.5, 0.3332], ["Pd", "4i", 0, 0.5, 0.1649]], "relaxed_in": "r²SCAN", "starting_structure": "a calculated one from the Alexandria database"}, "values": {"filled_shells": {"Zr 4d": {"electrons_per_atom": 2.8, "centre_eV": -3.12, "lower_mark_eV": -5.1, "upper_mark_eV": -0.6}, "Mn 3d": {"electrons_per_atom": 5.4, "centre_eV": -2.98, "lower_mark_eV": -4.6, "upper_mark_eV": -1.2}, "Pd 4d": {"electrons_per_atom": 9.3, "centre_eV": -2.93, "lower_mark_eV": -4.7, "upper_mark_eV": -1.0}}, "states_at_the_fermi_level_per_eV_per_atom": 0.27, "mean_states_per_eV_per_atom_in_ranges_from_the_fermi_level": {"−1.5 to 0 eV": 0.99, "−0.3 to 0 eV": 0.55, "0 to 0.3 eV": 0.21, "0 to 1.5 eV": 0.21}, "shares_at_the_fermi_level_percent": {"Pd 4d": 44, "Zr 4d": 19, "Mn 3d": 5, "the rest": 32}, "states_at_the_fermi_level_per_eV_per_atom_of_its_element": {"Zr 4d": 0.3, "Mn 3d": 0.17, "Pd 4d": 0.16}}, "ground_state": {"method": "r²SCAN", "program": "our DFT code", "energy_above_hull_meV_per_atom": 0, "magnetic_order": "ferromagnetic"}, "notes_on_the_results": {"notes": ["Within 1.5 eV of the Fermi level the density of states, per eV and atom and averaged over about 0.1 eV, is highest (1.49) at the lower end of that range. Within 1.5 eV of the Fermi level it is lowest (0.052) at +0.95 eV."]}, "run_times": {"this_property": ["Our DFT code, r²SCAN single point with density of states (12 atoms, 243 k-points, 1,734-point k-mesh for the density of states, spin-polarised): 38 s on 16 vCPUs (AMD EPYC)."]}}